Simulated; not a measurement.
{"formula": "LiLaSe2", "space_group": "R-3m", "property": "spin–orbit splittings at the band edges", "method": {"name": "r²SCAN with spin–orbit coupling", "program": "dft", "known_error": "In our tests on 11 semiconductors with no atom heavier than tellurium, r²SCAN's split-off energies were typically 5% under the measured ones (in Carrier and Wei, arXiv:cond-mat/0403409), while its gaps are usually too narrow, and its spin splittings have had only one test against measurement (Sakano et al., arXiv:1205.3005)."}, "notes": ["The bands, and so the gap, were made self-consistent with spin–orbit coupling, with no atom moved.", "The crystal has an inversion, which with time reversal keeps every level twofold, so no band's spins are split.", "Coordinates of k are in the reciprocal axes of the conventional cell.", "The remaining notes are on the crystal's structure and ground state.", "The gap in r²SCAN+rVV10 is typically 20 to 30% too narrow, by our tests."], "caution": "Some of these results are doubtful; see the notes after them.", "structure": {"cell": {"a": 4.285, "c": 19.367}, "sites": [["Li", "3a", 0, 0, 0], ["La", "3b", 0, 0, 0.5], ["Se", "6c", 0, 0, 0.2539]], "relaxed_in": "r²SCAN+rVV10", "starting_structure": "a calculated one, made by putting other elements into a structure from the Materials Project or the Crystallography Open Database and relaxing it with the learned potential PET-OMat"}, "values": {"r²SCAN_gap_without_the_coupling_eV": 2.11, "r²SCAN_gap_with_the_coupling_eV": 2.05, "valence_top_at": "Γ", "conduction_bottom_at": "zone-boundary point k = (0, 0.5, 1)", "valence_spin_splitting_meV": 0, "valence_spin_splitting_coefficient_α_eV_Å": 0, "conduction_spin_splitting_meV": 0, "conduction_spin_splitting_coefficient_α_eV_Å": 0}, "ground_state": {"method": "r²SCAN+rVV10", "program": "dft", "energy_above_hull_meV_per_atom": 42, "magnetic_order": "none"}, "notes_on_the_results": {"notes": ["Without the coupling, the valence edge at Γ has three levels within 333 meV. With it, the second pair of levels there lies 263 meV lower than the first, and the third 587 meV lower. The closest fit to one threefold level has a split-off energy of 387 meV. That doesn't count as a value, since levels so far apart may be unrelated, and fit by chance.", "Without the coupling, the conduction edge isn't a threefold level that lies clear of the other bands, so it gets no split-off energy.", "The remaining notes are on the crystal's structure and ground state.", "Learned potentials relaxed some other structures of this formula and put them higher, and DFT didn't calculate them, so one may still be lower."]}, "run_times": {"this_property": ["r²SCAN single point, 2 runs (4 atoms): 6 s (108 k-points) and 6 s (392 k-points) on 4 vCPUs (Intel Xeon).", "r²SCAN single point with band energies, 3 runs (4 atoms, 108 k-points): from 5 s (bands at 15 k-points) to 8 s (bands at 68 k-points) on 4 vCPUs (Intel Xeon), summing to 19 s.", "r²SCAN+SOC single point with band energies (4 atoms, 108 k-points, with a search for the band edges over many further k-points): 8 s on 16 vCPUs (Intel Xeon).", "Together these used 4.2 vCPU-minutes."]}}